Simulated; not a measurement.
{"formula": "Ba2CuSi", "space_group": "Amm2", "property": "Bader charges", "method": {"name": "r²SCAN, with Bader's analysis of the density", "program": "our DFT code", "known_error": "In our tests on over 100 crystals, our DFT code's and VASP's mean charges of an element differed by 0.01 e in the median, and by about 0.3 e at most, in perchlorates, where our DFT code's match a calculation with all the electrons."}, "notes": ["Sites are numbered by element in the order of the structure's list, and are given only where an element's atoms differ by 0.05 e or more.", "A Bader charge is not an oxidation state: in a salt it's usually smaller, and in an alloy it also counts how the atoms share the space.", "Our own script averages the atoms' charges, and gives any maximum of the density on a bond between two like atoms of a non-metal or metalloid to those atoms.", "Electrons between the atoms, as in an electride, count as an atom's unless the density has a maximum there."], "caution": "The crystal's structure or ground state is in some doubt; see the notes after the results.", "values": {"mean_charges_e": {"Ba": 1.01, "Cu": -0.84, "Si": -1.19}, "charges_of_unlike_sites_e": {"Ba1": 1.06, "Ba2": 0.97}, "mean_basin_volumes_Å3": {"Ba": 32.5, "Cu": 25.8, "Si": 33.3}}, "structure": {"cell": {"a": 4.441, "b": 5.304, "c": 10.547}, "sites": [["Ba", "2a", 0, 0, 0], ["Ba", "2b", 0.5, 0, 0.3107], ["Cu", "2a", 0, 0, 0.6842], ["Si", "2b", 0.5, 0, 0.6263]], "relaxed_in": "r²SCAN", "starting_structure": "a calculated one from the Alexandria database"}, "ground_state": {"method": "r²SCAN", "program": "our DFT code", "energy_above_hull_meV_per_atom": 47, "magnetic_order": "none"}, "notes_on_the_results": {"notes": ["The remaining notes are on the crystal's structure and ground state.", "Another structure of this formula, one from OQMD in space group R3m, lies 28 meV per atom below the crystal."]}, "run_times": {"this_property": ["Our DFT code, r²SCAN single point with Bader charges (4 atoms, 1,800 k-points): 83 s on 4 vCPUs (Intel Xeon)."]}}